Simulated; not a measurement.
{"formula": "RbNi2Se3", "space_group": "R-3m", "property": "orbital make-up of the electronic states", "method": {"name": "r²SCAN, with Löwdin's projections of the states", "program": "our DFT code", "known_error": "In our tests on 61 crystals, our DFT code and VASP agreed within 0.05 eV on a centre and 1 point on a share nine times in ten, but another choice of orbitals often changes a share by 10 to 60% of itself, and typically moves a centre by 0.1 eV, or by 0.3 for an early metal's d and 0.7 for a metal's p."}, "notes": ["Our DFT code projects the states on free atoms' orbitals, made orthogonal by Löwdin's method, and our own script averages over energy, so counts and shares are approximate.", "A shell's centre is the mean energy of the middle 80% of its filled states, over all its element's atoms, and its marks are the means around their 10% and 90% points. Its count includes its share of the bonds, so a formally empty shell has one too.", "Energies are from the valence-band top, and states are counted down to −12 eV, or −17 for Rb 4p and Se 4p. A shell may have gaps between its marks, so its centre is a mean and needn't be a level. Weight in a distant band can pull a mark far out, and the centre too.", "The shares of the highest filled and the lowest empty state are means over any states that are degenerate with them. Those within 0.3 eV can differ, since a flatter band nearby can outweigh that state.", "The rest of the states lies in shells that aren't named, such as most elements' outer s, or in no orbital, as between the atoms. Most metals' empty p shells aren't projected on, so their neighbours' counts and shares take in part of that weight.", "These states are calculated without spin–orbit coupling, which would split Rb 4p and Se 4p."], "values": {"filled_shells": {"Rb 4p": {"electrons_per_atom": 6.0, "centre_eV": -11.5, "lower_mark_eV": -11.6, "upper_mark_eV": -11.4}, "Ni 3d": {"electrons_per_atom": 8.7, "centre_eV": -1.47, "lower_mark_eV": -3.6, "upper_mark_eV": -0.3}, "Se 4p": {"electrons_per_atom": 4.6, "centre_eV": -3.09, "lower_mark_eV": -5.1, "upper_mark_eV": -0.6}}, "shares_within_0.3_eV_of_the_valence_band_top_percent": {"Ni 3d": 66, "Se 4p": 30, "the rest": 4}, "shares_within_0.3_eV_of_the_conduction_band_bottom_percent": {"Se 4p": 53, "Ni 3d": 40, "the rest": 6}, "shares_of_the_highest_filled_state_percent": {"Se 4p": 63, "Ni 3d": 33, "the rest": 3}, "shares_of_the_lowest_empty_state_percent": {"Se 4p": 48, "Ni 3d": 45, "the rest": 7}}, "structure": {"cell": {"a": 6.986, "c": 20.588}, "sites": [["Rb", "6c", 0, 0, 0.1986], ["Ni", "3a", 0, 0, 0], ["Ni", "9e", 0.5, 0, 0], ["Se", "18h", 0.1619, 0.8381, 0.6088]], "relaxed_in": "r²SCAN", "starting_structure": "a calculated one, made by putting other elements into a structure from the Materials Project or the Crystallography Open Database and relaxing it with the learned potential PET-OMat"}, "ground_state": {"method": "r²SCAN", "program": "our DFT code", "energy_above_hull_meV_per_atom": 2, "magnetic_order": "none"}, "notes_on_the_results": {"notes": ["The highest energy at which Rb 4p holds most of the states is −11.40 eV, and the next band begins 5.25 eV above that.", "The remaining notes are on the crystal's structure and ground state.", "At its size, the gap in r²SCAN is typically 20 to 40% too narrow, by our tests, and can be under half the real one."]}, "run_times": {"this_property": ["Our DFT code, r²SCAN single point with density of states (12 atoms, 5×5×5 k-mesh, 10×10×10 k-mesh for the density of states): 25 s on 16 vCPUs (Intel Xeon)."]}}